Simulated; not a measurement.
{"formula": "Ag2WO4", "space_group": "Pnnm", "property": "an error bar on a formation energy", "method": {"name": "BEEF-vdW's ensemble, starting from the crystal as relaxed in r²SCAN", "program": "VASP 6.6.1", "settings": {"compare": "elements"}, "run_in": "BEEF-vdW", "as_run": ["Energies in BEEF-vdW, by VASP. Each spread is one standard deviation over its ensemble of functionals, with the structures and densities held.", "The crystal was relaxed again in BEEF-vdW, without spin, as its ground state had no moments, and its volume grew by 10.3%."], "by_quantity": ["formation energy: BEEF-vdW, with its ensemble's spread"], "in_general": "The crystal, its elements and competing phases are relaxed in BEEF-vdW, a trained functional with an ensemble of variants (Wellendorff et al., 2012). Of our 124 nonmagnetic compounds, 65% had a measured enthalpy within one spread. BEEF-vdW's formation enthalpies were 0.18 eV per atom too shallow for insulators, 0.12 for carbides, nitrides and borides, and about right for intermetallics. The spread misses errors that all variants share, as in NiO. VASP gives the energies, their parts, forces and stresses, and ASE makes the ensemble's members from the parts. Our own scripts step the structures to their minima, take differences between phases, and work out the members' spread and shares."}, "notes": ["Energies in BEEF-vdW, by VASP. Each spread is one standard deviation over its ensemble of functionals, with the structures and densities held.", "It wasn't set against any competing phase."], "caution": "Some of these results are doubtful; see the notes after them.", "structure": {"cell": {"a": 6.169, "b": 10.136, "c": 12.125}, "sites": [["Ag", "2a", 0, 0, 0], ["Ag", "2c", 0, 0.5, 0], ["Ag", "4e", 0, 0, 0.2818], ["Ag", "8h", 0.0117, 0.2456, 0.1491], ["W", "4f", 0, 0.5, 0.3558], ["W", "4g", 0.4858, 0.7262, 0], ["O", "4g", 0.2961, 0.3896, 0], ["O", "4g", 0.3391, 0.916, 0], ["O", "8h", 0.1655, 0.6535, 0.3896], ["O", "8h", 0.1823, 0.1748, 0.3867], ["O", "8h", 0.1857, 0.4228, 0.2637]], "relaxed_in": "r²SCAN", "starting_structure": "a calculated one from the Materials Project"}, "values": {"formation_energy_in_BEEF-vdW_in_eV_per_atom": "-1.295 (relaxed again to a c axis 7% longer than its ground state's)", "spread_of_the_formation_energy_over_BEEF-vdW's_ensemble_in_eV_per_atom": "0.205 (relaxed again to a c axis 7% longer than its ground state's)"}, "notes_on_the_results": {"notes": ["The crystal was relaxed again in BEEF-vdW, without spin, as its ground state had no moments, and its volume grew by 10.3%.", "Formation energy: −1.295 eV per atom, with a spread of 0.205, from fcc Ag (space group Fm-3m), bcc W (space group Im-3m) and O₂ molecules.", "In BEEF-vdW the crystal relaxed again to a c axis 7% longer than its ground state's. So a difference from a value for the ground state's structure may be partly the structure's."], "on_the_method": {"uncertainty_of_the_calculation": {"formation energy": "0.2 eV per atom"}}}, "run_times": {"this_calculation": ["VASP, BEEF-vdW single point, 2 runs (56 atoms): 13 min (12 k-points, light settings) and 22 min (45 k-points) on 32 vCPUs.", "The learned potential PET-OMat, finite-difference Hessian to precondition DFT's relaxation, 2 runs (56 atoms): 15 to 18 s each on 4 vCPUs.", "VASP, BEEF-vdW relaxation, 2 runs (56 atoms): 20 min (8 k-points, 3 steps) and 75 min (12 k-points, 12 steps) on 32 vCPUs.", "VASP, BEEF-vdW single point with its error ensemble (56 atoms, 45 k-points): 22 min on 32 vCPUs (AMD EPYC).", "VASP, BEEF-vdW single point with its error ensemble, 3 runs: from 16 s (1 atom, 18×18×18 k-mesh) to 4.4 min (2 atoms, 1 k-point, spin-polarised) on 16 vCPUs, summing to 5.0 min.", "Together these used 83 vCPU-hours."]}}